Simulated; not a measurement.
{"formula": "SrCuSn2", "space_group": "Cmcm", "property": "Raman spectrum", "method": {"name": "harmonic modes at Γ, from force constants by perturbation theory in r²SCAN", "program": "The DFT code, with our own scripts for the modes and their symmetries", "known_error": "In our tests on 8 metals, half of 23 measured Raman lines were met within 2.1%, but three were 13 to 15% off."}, "notes": ["The lines' areas aren't calculated.", "The k-points can move a metal's low modes far: in our tests a denser mesh raised one by half in one metal, and made a large imaginary one real in another.", "The values leave out spin–orbit coupling."], "caution": "Some of these results are doubtful; see the notes after them.", "structure": {"cell": {"a": 4.616, "b": 19.429, "c": 4.543}, "sites": [["Sr", "4c", 0, 0.1084, 0.25], ["Cu", "4c", 0, 0.3244, 0.25], ["Sn", "4c", 0, 0.4566, 0.25], ["Sn", "4c", 0, 0.7496, 0.25]], "relaxed_in": "r²SCAN", "starting_structure": "a measured one from the Crystallography Open Database"}, "values": {"lines_allowed_by_symmetry": 12, "strongest_line_cm-1": null, "strongest_line_percent_of_area": null, "strongest_line_efficiency_1e-9_per_cm_per_sr": null, "total_efficiency_1e-9_per_cm_per_sr": null, "lines": [{"frequency_cm-1": 44, "symmetry": "B1g", "kinetic_energy_and_motion": "Sn 84%, Sr 16%"}, {"frequency_cm-1": 59, "symmetry": "B1g", "kinetic_energy_and_motion": "Cu 68%, Sn 29%"}, {"frequency_cm-1": 69, "symmetry": "B3g", "kinetic_energy_and_motion": "Cu 61%, Sn 37%"}, {"frequency_cm-1": 91, "symmetry": "B3g", "kinetic_energy_and_motion": "Sr 92%"}, {"frequency_cm-1": 95, "symmetry": "Ag", "kinetic_energy_and_motion": "Sr 82%, Sn 18%"}, {"frequency_cm-1": 103, "symmetry": "Ag", "kinetic_energy_and_motion": "Sn 82%, Sr 18%"}, {"frequency_cm-1": 106, "symmetry": "B1g", "kinetic_energy_and_motion": "Sr 77%, Sn 23%"}, {"frequency_cm-1": 138, "symmetry": "Ag", "kinetic_energy_and_motion": "Cu 62%, Sn 38%"}, {"frequency_cm-1": 150, "symmetry": "B1g", "kinetic_energy_and_motion": "Sn 64%, Cu 31%"}, {"frequency_cm-1": 160, "symmetry": "B3g", "kinetic_energy_and_motion": "Sn 61%, Cu 38%"}, {"frequency_cm-1": 176, "symmetry": "B3g", "kinetic_energy_and_motion": "Sn 94%"}, {"frequency_cm-1": 204, "symmetry": "Ag", "kinetic_energy_and_motion": "Sn 62%, Cu 38%"}], "optical_modes_by_where_symmetry_allows_them": {"Raman": "4Ag + 4B1g + 4B3g", "infrared": "3B1u + 3B2u + 3B3u"}}, "ground_state": {"method": "r²SCAN", "program": "dft", "energy_above_hull_meV_per_atom": 0, "magnetic_order": "none"}, "notes_on_the_results": {"notes": ["In r²SCAN the crystal has no gap, so any laser would be in resonance.", "A separate calculation of its harmonic spectrum, by frozen waves, found no imaginary mode at its own wavevectors."]}, "run_times": {"this_property": ["r²SCAN DFPT Γ-point phonons with their ground state (8 atoms, 448 k-points): 13 min on 16 vCPUs (AMD EPYC)."]}}